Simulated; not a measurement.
{"formula": "KLaTe4", "space_group": "P4/nbm", "property": "effective masses", "method": {"name": "r²SCAN+rVV10 without spin–orbit coupling or phonons, as the bare bands' conductivity masses, averaged over each edge's carriers at 300 K", "program": "The DFT code and BoltzTraP2 26.3.1", "known_error": "In our tests against HSE06 with spin–orbit coupling, r²SCAN's mean masses were 8% off for the electrons of 12 semiconductors and 13% off for the holes of nine, which were mostly too light."}, "notes": ["A carrier's mass is the harmonic mean over directions.", "The distance to the next band is the least at one k-point, among the states within 0.1 eV of the edge.", "Spin–orbit coupling on its heavy atoms can change the masses markedly.", "Coordinates of k are in the reciprocal axes of the conventional cell.", "The remaining notes are on the crystal's structure and ground state.", "Without spin–orbit coupling, a narrow gap in r²SCAN+rVV10 of a compound of Sb, Te, Hg or Tl can be too wide as well as too narrow."], "values": {"electron_mass_mₑ": 0.53, "electron_masses_by_direction_mₑ": {"in the ab plane": 0.36, "along c": 8.1}, "electron_density_of_states_mass_mₑ": 2.8, "effective_density_of_conduction_states_at_300_K_per_cm3": 1.2e+20, "conduction_bottom_at": "near k = (0.29, 0.25, 0.04)", "distance_to_the_next_conduction_band_eV": 0.1, "hole_mass_mₑ": 0.49, "hole_masses_by_direction_mₑ": {"in the ab plane": 0.33, "along c": 16}, "hole_density_of_states_mass_mₑ": 0.92, "effective_density_of_valence_states_at_300_K_per_cm3": 2.2e+19, "valence_top_at": "Γ", "distance_to_the_next_valence_band_eV": 0.45}, "structure": {"origin_choice": 2, "cell": {"a": 6.983, "c": 8.749}, "sites": [["K", "2a", 0.25, 0.25, 0], ["La", "2b", 0.25, 0.25, 0.5], ["Te", "8m", 0.1088, 0.8912, 0.2764]], "relaxed_in": "r²SCAN+rVV10", "starting_structure": "a calculated one from the Alexandria database"}, "ground_state": {"method": "r²SCAN+rVV10", "program": "dft", "energy_above_hull_meV_per_atom": 7, "magnetic_order": "none"}, "run_times": {"this_property": ["r²SCAN+rVV10 single point with band energies, 6 runs (12 atoms, 64 k-points): from 12 s (bands at 24 k-points) to 30 s (bands at 256 k-points) on 16 vCPUs, summing to 1.9 min.", "r²SCAN+rVV10 single point with band energies (12 atoms, 64 k-points, bands at 1 k-point): 19 s on 4 vCPUs (Intel Xeon).", "BoltzTraP2, band interpolation and Boltzmann transport (12 atoms, 5 bands, 623 irreducible k-points): 15 s on 4 vCPUs (AMD EPYC).", "Together these used 32 vCPU-minutes."]}}